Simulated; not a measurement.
{"formula": "Sr2ZnSbO6", "space_group": "I4/m", "property": "orbital make-up of the electronic states", "method": {"name": "r²SCAN, with Löwdin's projections of the states", "program": "our DFT code", "known_error": "In our tests on 61 crystals, our DFT code and VASP agreed within 0.05 eV on a centre and 1 point on a share nine times in ten, but another choice of orbitals often changes a share by 10 to 60% of itself, and typically moves a centre by 0.1 eV, or by 0.3 for an early metal's d and 0.7 for a metal's p."}, "notes": ["Our DFT code projects the states on free atoms' orbitals, made orthogonal by Löwdin's method, and our own script averages over energy, so counts and shares are approximate.", "A shell's centre is the mean energy of the middle 80% of its filled states, over all its element's atoms, and its marks are the means around their 10% and 90% points. Its count includes its share of the bonds, so a formally empty shell has one too.", "What a shell has below the lowest energy that is counted, as in the 2s bands of N, O and F, is left out, so its count can be short.", "In our tests against measurement (in arXiv:1505.05245 and arXiv:2007.11150), r²SCAN put the d states of Zn and Cd 1.6 to 3.2 eV too high.", "Energies are from the Fermi level, and states are counted down to −12 eV, or −17 for Zn 3d and Sb 5s. A shell may have gaps between its marks, so its centre is a mean and needn't be a level. Weight in a distant band can pull a mark far out, and the centre too.", "Densities of states are of both spins, and are converged to about 5%, except beside narrow peaks and in dips. Those at the Fermi level are averaged over about 0.1 eV, so beside a steep edge they take in its tail.", "The rest of the states lies in shells that aren't named, such as most elements' outer s, or in no orbital, as between the atoms. Most metals' empty p shells aren't projected on, so their neighbours' counts and shares take in part of that weight.", "The empty d shell of Sr is projected on for the shares, and not for the counts.", "The d shell of Sr is wide enough to take in part of the neighbours' states, so its weight at the Fermi level can be too high.", "These states are calculated without spin–orbit coupling, which would split Sb 5p.", "The remaining notes are on the crystal's structure and ground state.", "r²SCAN can give a metal moments that are too large, or that the real one lacks, and can choose the wrong order."], "caution": "The crystal's structure or ground state is in some doubt; see the notes after the results.", "values": {"filled_shells": {"Zn 3d": {"electrons_per_atom": 9.9, "centre_eV": -4.5, "lower_mark_eV": -5.5, "upper_mark_eV": -2.1}, "Sb 5s": {"electrons_per_atom": 0.6, "centre_eV": -7.72, "lower_mark_eV": -8.3, "upper_mark_eV": -4.8}, "Sb 5p": {"electrons_per_atom": 1.0, "centre_eV": -4.28, "lower_mark_eV": -5.7, "upper_mark_eV": -1.9}, "O 2p": {"electrons_per_atom": 5.2, "centre_eV": -1.87, "lower_mark_eV": -5.2, "upper_mark_eV": -0.4}}, "states_at_the_fermi_level_per_eV_per_atom": 0.54, "mean_states_per_eV_per_atom_in_ranges_from_the_fermi_level": {"−1.5 to 0 eV": 1.07, "−0.3 to 0 eV": 0.88, "0 to 0.3 eV": 0.33, "0 to 1.5 eV": 0.067}, "shares_at_the_fermi_level_percent": {"O 2p": 90, "Zn 3d": 6, "Sr 4d": 1, "the rest": 2}, "states_at_the_fermi_level_per_eV_per_atom_of_its_element": {"Sr 4d": 0.036, "Zn 3d": 0.33, "Sb 5s": 0.002, "Sb 5p": 0.013, "O 2p": 0.82}}, "structure": {"cell": {"a": 5.611, "c": 8.061}, "sites": [["Sr", "4d", 0, 0.5, 0.25], ["Zn", "2a", 0, 0, 0], ["Sb", "2b", 0, 0, 0.5], ["O", "4e", 0, 0, 0.2552], ["O", "8h", 0.2164, 0.2925, 0]], "relaxed_in": "r²SCAN", "starting_structure": "a calculated one from the Open Quantum Materials Database"}, "ground_state": {"method": "r²SCAN", "program": "our DFT code", "energy_above_hull_meV_per_atom": 67, "magnetic_order": "ferromagnetic"}, "notes_on_the_results": {"notes": ["Within 1.5 eV of the Fermi level the density of states, per eV and atom and averaged over about 0.1 eV, is highest (1.31) at −0.60 eV. It stays above half of that from −2.78 to −0.08 eV, which reaches beyond those 1.5 eV. Within 1.5 eV of the Fermi level it is lowest (0.000) at the upper end of that range.", "The remaining notes are on the crystal's structure and ground state.", "The crystal's carriers and moments are those of holes in its anions' p bands. A functional without exact exchange spreads such holes too far, and so can a hybrid on the same symmetric structure. A real crystal would probably trap them, on single anions or in bonds between two, and not be a magnetic metal."]}, "run_times": {"this_property": ["Our DFT code, r²SCAN single point with density of states, 2 runs (10 atoms, 9×9×9 k-mesh, 16×16×16 k-mesh for the density of states, spin-polarised): 39 to 54 s each on 16 vCPUs (AMD EPYC).", "Of these, the runs added for the analysis of the shells (methods run: r²SCAN) used 14 vCPU-minutes.", "Of these, the runs added for the analysis of the Fermi level (methods run: r²SCAN) used 10 vCPU-minutes.", "A calculation may also rest on runs that weren't added for it."]}}